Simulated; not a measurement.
{"formula": "CoAuSe2", "space_group": "R-3m", "property": "plasma frequency and Fermi velocity", "method": {"name": "r²SCAN", "program": "The DFT code and BoltzTraP2 26.3.1", "known_error": "In our tests on 28 metals, its plasma frequencies missed the measured ones by 13% in the median and were mostly too high, most of all in the magnets Fe and FeSn, at 1.7 and 2.6 times the measured."}, "notes": ["BoltzTraP2 interpolated the bands from 826 irreducible k-points. The sums over the Fermi surface are at 300 K, without spin–orbit coupling. The plasma frequency is Drude's, unscreened. All electrons are taken to have one mean free path λ, which isn't calculated. Correlations that make electrons heavier are left out."], "caution": "Some of these results are doubtful; see the notes after them.", "values": {"plasma_frequency_eV": 0.38, "rms_fermi_velocity_1e5_m_per_s": 1.76, "resistivity_times_mean_free_path_1e-16_ohm_m2": 641, "lowest_plasma_frequency_eV": 0.36, "highest_plasma_frequency_eV": 0.43, "resistivity_times_mean_free_path_along_best_axis_1e-16_ohm_m2": 527, "resistivity_times_mean_free_path_along_worst_axis_1e-16_ohm_m2": 719}, "structure": {"cell": {"a": 3.539, "c": 21.808}, "sites": [["Co", "3a", 0, 0, 0], ["Au", "3b", 0, 0, 0.5], ["Se", "6c", 0, 0, 0.3885]], "relaxed_in": "r²SCAN", "starting_structure": "a calculated one, made by putting other elements into a structure from the Materials Project or the Crystallography Open Database and relaxing it with the learned potential PET-OMat"}, "ground_state": {"method": "r²SCAN", "program": "dft", "energy_above_hull_meV_per_atom": 0, "magnetic_order": "none"}, "notes_on_the_results": {"notes": ["The plasma frequency is 0.36 eV in the ab plane and 0.43 along c, with a root mean square of 0.38. On their own k-mesh, these sums have 0.035 states per eV and atom at the Fermi level.", "The resistivity times λ is 719 × 10⁻¹⁶ Ω m² in the ab plane and 527 along c, with a harmonic mean of 641.", "In this method it has few carriers, whose number rests on a slight overlap of the bands, so these figures are only rough.", "The remaining notes are on the crystal's structure and ground state.", "The ground state's bands, in r²SCAN, touch or overlap only slightly, and that functional can close a real gap.", "Spin–orbit coupling takes the ground state's density of states at the Fermi level from 0.05 to 0.08 per eV per atom."]}, "run_times": {"this_property": ["r²SCAN single point with band energies, 4 runs (4 atoms, 722 k-points): from 11 s (bands at 132 k-points) to 19 s (bands at 256 k-points) on 4 vCPUs (AMD EPYC), summing to 55 s.", "r²SCAN single point with band energies (4 atoms, 722 k-points, bands at 826 k-points): 12 s on 16 vCPUs (AMD EPYC).", "BoltzTraP2, band interpolation and Boltzmann transport, 3 runs (4 atoms, 3 bands): from 4 s (132 irreducible k-points) to 4 s (826 irreducible k-points) on 4 vCPUs (AMD EPYC), summing to 12 s.", "Together these used 7.7 vCPU-minutes."]}}